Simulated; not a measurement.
{"formula": "C14H26AuF6N10Ni2O4P", "space_group": "P-1", "property": "Bader charges", "method": {"name": "r²SCAN+rVV10, with Bader's analysis of the density", "program": "our DFT code", "known_error": "In our tests on over 100 crystals, our DFT code's and VASP's mean charges of an element differed by 0.01 e in the median, and by about 0.3 e at most, in perchlorates, where our DFT code's match a calculation with all the electrons."}, "notes": ["Sites are numbered by element in the order of the structure's list, and are given only where an element's atoms differ by 0.05 e or more.", "A Bader charge is not an oxidation state: in a salt it's usually smaller, and in an alloy it also counts how the atoms share the space.", "Our own script averages the atoms' charges, and gives any maximum of the density on a bond between two like atoms of a non-metal or metalloid to those atoms.", "The values leave out spin–orbit coupling.", "The remaining notes are on the crystal's structure and ground state.", "Without a U, the gap in r²SCAN+rVV10 of a compound with moments on an open d shell can be several times too narrow.", "r²SCAN+rVV10 can choose the wrong magnetic order, or give one to a crystal that really has none."], "values": {"mean_charges_e": {"Ni": 1.25, "Au": 0.9, "C": 0.7, "P": 4.0, "O": -1.24, "N": -1.22, "H": 0.19, "F": -0.83}, "charges_of_unlike_sites_e": {"C1": 0.33, "C2": 0.93, "C3": 0.94, "C4": 0.33, "C5": 0.33, "C6": 1.73, "C7": 0.32, "N1": -1.12, "N2": -1.37, "N3": -1.38, "N4": -1.1, "N5": -1.12, "H1": 0.42, "H2": 0.04, "H3": 0.42, "H4": 0.04, "H5": 0.04, "H6": 0.04, "H7": 0.03, "H8": 0.05, "H9": 0.42, "H10": 0.03, "H11": 0.03, "H12": 0.42, "H13": 0.42}, "mean_basin_volumes_Å3": {"Ni": 8.9, "Au": 19.2, "C": 8.4, "P": 2.1, "O": 16.0, "N": 15.3, "H": 5.3, "F": 14.3}}, "structure": {"cell": {"a": 7.02, "b": 7.044, "c": 14.215, "alpha": 77.53, "beta": 76.34, "gamma": 76.52}, "sites": [["Ni", "2i", 0.339, 0.3355, 0.1837], ["Au", "1a", 0, 0, 0], ["C", "2i", 0.096, 0.5572, 0.3397], ["C", "2i", 0.1315, 0.1079, 0.0811], ["C", "2i", 0.151, 0.149, 0.882], ["C", "2i", 0.2766, 0.653, 0.2918], ["C", "2i", 0.3763, 0.8332, 0.6925], ["C", "2i", 0.4055, 0.5837, 0.9994], ["C", "2i", 0.4608, 0.6303, 0.6639], ["P", "1b", 0, 0, 0.5], ["O", "2i", 0.2744, 0.5834, 0.0766], ["O", "2i", 0.3982, 0.7068, 0.9214], ["N", "2i", 0.0703, 0.4305, 0.2749], ["N", "2i", 0.2117, 0.1768, 0.1236], ["N", "2i", 0.241, 0.2375, 0.8149], ["N", "2i", 0.4468, 0.5019, 0.2564], ["N", "2i", 0.4631, 0.1007, 0.2798], ["H", "2i", 0.0222, 0.489, 0.7708], ["H", "2i", 0.0363, 0.3278, 0.6453], ["H", "2i", 0.006, 0.3162, 0.3154], ["H", "2i", 0.117, 0.464, 0.4098], ["H", "2i", 0.2443, 0.7643, 0.2282], ["H", "2i", 0.2554, 0.8242, 0.7568], ["H", "2i", 0.3119, 0.7257, 0.3444], ["H", "2i", 0.3171, 0.9365, 0.6324], ["H", "2i", 0.3614, 0.0621, 0.3408], ["H", "2i", 0.3461, 0.5675, 0.6476], ["H", "2i", 0.4244, 0.3557, 0.4027], ["H", "2i", 0.4475, 0.4271, 0.7899], ["H", "2i", 0.4783, 1.0215, 0.7522], ["F", "2i", 0.0402, 0.0089, 0.3823], ["F", "2i", 0.1424, 0.7838, 0.5117], ["F", "2i", 0.1912, 0.1025, 0.4863]], "relaxed_in": "r²SCAN+rVV10", "starting_structure": "a measured one from the Crystallography Open Database"}, "ground_state": {"method": "r²SCAN+rVV10", "program": "our DFT code", "energy_above_hull_meV_per_atom": 212, "magnetic_order": "antiferromagnetic"}, "notes_on_the_results": {"notes": ["The basins leave out 8% of the cell, where the density is under 0.001 electrons per bohr³.", "The remaining notes are on the crystal's structure and ground state.", "Its volume ends 6% smaller than in the measured structure from which it began. The calculation leaves out thermal and zero-point expansion."]}, "run_times": {"this_property": ["Our DFT code, r²SCAN+rVV10 single point with Bader charges (64 atoms, 72 k-points, spin-polarised): 3.7 min on 16 vCPUs (AMD EPYC)."]}}